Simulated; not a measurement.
{"formula": "NbN", "space_group": "Fm-3m", "property": "relaxed structure and ground state", "method": {"name": "r²SCANh", "program": "dft", "in_general": "The crystal is relaxed with density functional theory in a plane-wave PAW code, using r²SCANh, a hybrid of r²SCAN with a tenth of exact exchange, with spin. DFT starts from a learned potential's guess (PET-MAD or PET-OMat) where that lies near the starting structure, and from the starting structure too where the guess goes far. A few collinear magnetic orders are tried wherever a moment survives, and the relaxation keeps the starting symmetry unless such an order lowers it. All this is at 0 K, for perfectly ordered crystals, without zero-point energy, spin–orbit coupling, a Hubbard U or long-range dispersion forces. Here r²SCAN relaxes each crystal first and searches its magnetic orders. r²SCANh then relaxes it again on a coarser k-mesh, and its energy is corrected to the usual mesh by the change that r²SCAN shows between the two. That leaves an error of about 2 meV per atom in an insulator, and up to 20 in a metal. Where both functionals give a crystal no moments and a gap of over 0.15 eV, and r²SCAN shows that the coarser mesh displaces its structure, that is corrected in the same way."}, "notes": ["r²SCANh began from r²SCAN's result, and ran on a coarser k-mesh. Its energy is corrected to the usual mesh by the change that r²SCAN shows between the two, which in a metal leaves it uncertain by 5 to 20 meV per atom."], "values": {"volume_Å3_per_atom": 10.63, "density_g_per_cm3": 8.35, "formation_energy_eV_per_atom": -1.1, "band_gap_eV": 0.0, "magnetic_order": "none"}, "structure": {"cell": {"a": 4.398}, "sites": [["Nb", "4a", 0, 0, 0], ["N", "4b", 0.5, 0.5, 0.5]], "relaxed_in": "r²SCANh", "starting_structure": "a measured one from the Crystallography Open Database", "before_relaxation": {"space_group": "Fm-3m", "cell": {"a": 4.382}, "sites": [["Nb", "4a", 0, 0, 0], ["N", "4b", 0.5, 0.5, 0.5]]}}, "measured": ["Measured at an unlisted temperature: a = 4.382 Å (Yen et al., Journal of Applied Physics 38, 2268, 1967; COD 1539407). The relaxed volume is 1.1% larger."], "notes_on_the_results": {"notes": ["Relaxed NbN: space group Fm-3m, 2 atoms in the primitive cell, 10.63 Å³ per atom, 8.35 g/cm³", "Neighbours: Nb has 6 N at 2.20 Å and 12 Nb at 3.11 Å [NbN₆ octahedron]. N has 6 Nb at 2.20 Å.", "Formation energy: −1.100 eV per atom, from bcc Nb (space group Im-3m) and N₂ molecules.", "Magnetism: no moments. No lower state with moments came from a search in r²SCAN, or from a start with high spins in r²SCANh. r²SCANh wasn't started with opposed spins, with which it often opens a gap in a salt whose d levels are partly filled. So such a state may lie lower.", "r²SCAN had relaxed the crystal to 10.73 Å³ per atom.", "Band gap (r²SCANh): none, so it is a metal."]}, "run_times": {"this_calculation": ["r²SCAN single point, 6 runs (2 atoms): from 1 s (2,000 k-points) to 5 s (432 k-points, spin-polarised) on 4 vCPUs, summing to 18 s.", "r²SCAN relaxation, 3 runs (2 atoms, 4 steps): from 8 s (21×21×21 k-mesh) to 12 s (16×16×16 k-mesh, spin-polarised) on 4 vCPUs (AMD EPYC), summing to 30 s.", "r²SCAN+U single point, 22 runs: from 2 s (2 atoms, 432 k-points, spin-polarised) to 4.8 min (4 atoms, 1,372 k-points, spin-polarised, light settings) on 4 vCPUs (Intel Xeon), summing to 13 min.", "r²SCAN+U search for the lowest filling of the orbitals, 2 runs (spin-polarised, light settings): 4 s (2 atoms, 5×5×5 k-mesh) and 12 s (4 atoms, 64 k-points) on 4 vCPUs (Intel Xeon).", "r²SCANh single point, 4 runs (2 atoms, 2,000 k-points): from 14 s to 53 s on 16 vCPUs (AMD EPYC), summing to 2.5 min.", "PBEsol+U single point (2 atoms, 5×5×5 k-mesh, spin-polarised): 1 s on 4 vCPUs (AMD EPYC).", "r²SCANh relaxation (2 atoms, 2,000 k-points, 4 steps): 51 s on 16 vCPUs (AMD EPYC).", "Together these used 1.9 vCPU-hours."]}}